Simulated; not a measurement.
{"formula": "Cs2BaSrF6", "space_group": "P2_1/c", "property": "band gap", "method": {"name": "HSE06, without phonons or spin–orbit coupling, but for the values that name the coupling", "program": "dft"}, "values": {"band_gap_eV": 8.1, "gap_type": "direct", "valence_top_at": "Γ", "conduction_bottom_at": "Γ", "least_direct_gap_eV": 8.1, "band_gap_with_spin_orbit_eV": 8.05}, "structure": {"cell": {"a": 6.873, "b": 6.903, "c": 11.869, "beta": 125.14}, "sites": [["Cs", "4e", 0.2591, 0.0301, 0.7505], ["Ba", "2a", 0, 0, 0], ["Sr", "2d", 0.5, 0, 0.5], ["F", "4e", 0.1828, 0.0238, 0.2586], ["F", "4e", 0.2665, 0.71, 0.0404], ["F", "4e", 0.3335, 0.2252, 0.0419]], "relaxed_in": "r²SCAN", "starting_structure": "a calculated one from the Alexandria database"}, "ground_state": {"method": "r²SCAN", "program": "dft", "energy_above_hull_meV_per_atom": 39, "band_gap_eV": 6.89, "magnetic_order": "none"}, "notes_on_the_results": {"notes": ["The gap with spin–orbit coupling is HSE06's, less the 0.05 eV that the coupling takes from the gap in r²SCAN on this structure."], "on_the_method": {"known_error": "In our tests on 19 halides to which it gave over 6 eV, HSE06 was 2 eV narrower than the measured gap on average."}}, "run_times": {"this_property": ["HSE06 single point with band energies (20 atoms, 12 k-points, bands at 7 k-points): 15 s on 16 vCPUs (Intel Xeon).", "r²SCAN+SOC single point with band energies (20 atoms, 24 k-points, with a search for the band edges over many further k-points): 24 s on 16 vCPUs (AMD EPYC).", "Together these used 10 vCPU-minutes.", "Of these, the runs added for a study of the band edges with spin–orbit coupling (methods run: r²SCAN+SOC) used 6.4 vCPU-minutes.", "A calculation may also rest on runs that weren't added for it."]}}